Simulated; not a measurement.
{"formula": "Ti3VMo", "space_group": "P2_1/m", "property": "relaxed structure and formation energy", "method": {"name": "r²SCAN", "program": "dft", "known_error": "On magnetic metals in our tests, it missed measured formation enthalpies by 0.08 eV per atom and volumes by 2% on average. Its competing phases and elements may have used any of our builds. Put on one zero, their energies agreed within 0.13 meV per atom in nine of ten, but about one magnetic run in fifty ended in another state."}, "notes": ["A learned potential took the relaxation's first steps, and DFT finished it. No distortion of lower symmetry was looked for, except any that an order of spins or orbitals brings, so the crystal may be unstable against one.", "The hull is built from a list of measured and predicted phases of these elements, in the same method. Most of those were relaxed by a learned potential and then loosely by DFT, which in a few left the potential's cell as it was.", "In our tests the cohesive energies of 22 transition metals missed by 0.4 eV per atom on average, and a compound carries its elements' errors in proportion.", "The states at the Fermi level are averaged over about 0.1 eV.", "A label such as Ti1 counts that element's sites, in the structure's order.", "The formation energy is relative to ω-Ti (lower in r²SCAN than its usual form), bcc V and bcc Mo.", "Our list of phases has no other structure of this formula, so none was compared.", "r²SCAN can give a metal moments that are too large, or that the real one lacks, and can choose the wrong order."], "values": {"formation_energy_eV_per_atom": -0.05, "energy_above_hull_meV_per_atom": 8, "cohesive_energy_eV_per_atom": 4.92, "band_gap_eV": 0.0, "states_at_fermi_level_per_eV_per_atom": 0.97, "unenhanced_sommerfeld_coefficient_mJ_per_K2_per_mol_of_atoms": 2.28, "density_g_per_cm3": 5.96, "volume_Å3_per_atom": 16.19, "magnetic_order": "antiferromagnetic", "kind_of_order_is_decided_in_this_method": true, "net_moment_μB_per_formula_unit": 0.0, "dimensions_of_bonding": 3, "is_polar": false, "nearest_neighbours_Å": {"V–Mo": 2.55, "Ti–Mo": 2.64}, "neighbours": {"Ti1": "3 Mo (1 at 2.64 and 2 at 3.25 Å), 4 V (2 at 2.68, 1 at 2.77 and 1 at 3.14 Å) and 7 Ti at 2.84 to 3.17 Å", "Ti2": "4 Mo (2 at 2.67, 1 at 2.69 and 1 at 3.28 Å), 3 V (1 at 2.74 and 2 at 3.17 Å) and 7 Ti at 2.88 to 3.12 Å", "Ti3": "3 Mo (2 at 2.75 and 1 at 2.78 Å), 3 V (1 at 2.82 and 2 at 2.83 Å) and 8 Ti at 2.92 to 3.17 Å", "V": "2 Mo at 2.55 and 3.32 Å, 10 Ti at 2.68 to 3.17 Å and 2 V at 3.36 Å", "Mo": "2 V at 2.55 and 3.32 Å, 10 Ti (7 at 2.64 to 2.78 and 3 at 3.25 to 3.28 Å) and 2 Mo at 3.28 Å"}, "lowest_mixture_of_other_formulas": [{"formula": "Ti", "share_of_atoms": 0.467}, {"formula": "V3Mo2", "space_group": "R-3m", "share_of_atoms": 0.333, "formation_energy_eV_per_atom": -0.121, "structure_is_by_analogy": true}, {"formula": "Ti2Mo", "space_group": "C2/m", "share_of_atoms": 0.2, "formation_energy_eV_per_atom": -0.087, "structure_is_by_analogy": true}], "energy_above_that_mixture_meV_per_atom": 8}, "structure": {"cell": {"a": 5.297, "b": 4.487, "c": 6.967, "beta": 102.2}, "sites": [["Ti", "2e", 0.1673, 0.25, 0.0329], ["Ti", "2e", 0.323, 0.25, 0.4547], ["Ti", "2e", 0.7556, 0.25, 0.2524], ["V", "2e", 0.5739, 0.25, 0.841], ["Mo", "2e", 0.9416, 0.25, 0.6563]], "relaxed_in": "r²SCAN", "before_relaxation": {"source": "a calculated one from the Alexandria database", "space_group": "P2_1/m", "cell": {"a": 5.242, "b": 4.493, "c": 6.952, "beta": 102.16}, "sites": [["Ti", "2e", 0.1723, 0.25, 0.0312], ["Ti", "2e", 0.328, 0.25, 0.451], ["Ti", "2e", 0.7452, 0.25, 0.2462], ["V", "2e", 0.5862, 0.25, 0.8303], ["Mo", "2e", 0.9445, 0.25, 0.6565]]}}, "notes_on_the_results": {"notes": ["The relaxed crystal is itself among the listed phases, one from Alexandria."]}, "run_times": {"relaxation_and_ground_state": ["The learned potential PET-OMat, first guess at the structure, which DFT may not use (10 atoms): 8 s on 4 vCPUs (AMD EPYC).", "r²SCAN single point (10 atoms, 60 k-points, spin-polarised): 67 s on 4 vCPUs (Intel Xeon Platinum 8259CL).", "r²SCAN single point (10 atoms, 280 k-points, spin-polarised, light settings): 33 s on 16 vCPUs (AMD EPYC).", "r²SCAN relaxation (10 atoms, 240 k-points, spin-polarised, 7 steps): 25 s on 16 vCPUs (AMD EPYC).", "r²SCAN single point (10 atoms, 280 k-points, light settings): 18 s on 4 vCPUs (AMD EPYC).", "r²SCAN single point, 16 runs (spin-polarised): from 12 s (10 atoms, 288 k-points, light settings) to 61 s (20 atoms, 280 k-points) on 16 vCPUs (AMD EPYC), summing to 7.4 min.", "r²SCAN single point (10 atoms, 560 k-points, spin-polarised): 61 s on 4 vCPUs (AMD EPYC).", "r²SCAN relaxation, 2 runs (20 atoms, spin-polarised): 39 s (120 k-points, 7 steps) and 43 s (140 k-points, 6 steps) on 16 vCPUs (AMD EPYC).", "r²SCAN single point with band energies (20 atoms, 280 k-points, bands at 216 k-points, spin-polarised): 69 s on 16 vCPUs (AMD EPYC).", "Together these used 3.1 vCPU-hours."]}}